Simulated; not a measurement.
{"material": "amorphous B₅₂Al₄₈ oxide", "family": "silicate glasses and oxynitrides", "design": {"base": "B", "second": "Al", "second_percent": 48, "third": null, "third_percent": 0, "fourth": null, "fourth_percent": 0, "nitrogen": 0}, "nominal_atomic_percent": {"Al": 19.2, "B": 20.8, "O": 60.0}, "method": "One cell of this glass, which learned potentials quenched from the melt and DFT then relaxed. One cell's values scatter about the glass's. Springs kept the hot anions from pairing. So fast a quench leaves more disorder than a real glass has, and the composition may really crystallise or unmix. VASP then calculated the cells in r²SCAN+rVV10 at one k-point, without spin. A cell counts as relaxed if no force is over 0.15 eV/Å. A learned potential proposes how the ions follow a strain or a field, and directions in which it slides are pinned. That can leave one cell's modulus a fifth too high. The moduli are Voigt's averages, an upper bound. Neighbours are counted within 1.32 times the cation's usual distance to its three nearest anions, and their means are over the cations. The mean bond length averages each kind of bond's median. The formation energy is from the elements' crystals and molecules, whose runs had their own cutoff and k-meshes, with no correction. The electrons' responses are plain r²SCAN's. The spectrum is of independent electrons on a finer mesh, with the empty bands raised by HSE06's shift. Tauc's line is fitted where α is 30,000 to 200,000 per cm, and no gap is given where it ends well below the cells' lowest transitions. The index is at 633 nm, from ε∞ in a finite field, with that spectrum's dispersion.", "check_against_measurements": {"summary": "Against measurements on dense films and bulk glasses of oxides and oxynitrides, this method's mean error, and its root-mean-square error in a change, were: density 1% low and 5% (45 cases); Young's modulus 18% low and 21% (29 cases); index 1% high and 3% (34 cases); dielectric constant κ 3% low and 37% (76 cases); Tauc gap 13% low and 23% (31 cases, and 1 with no value). Over amorphous materials of all sorts, they were 1% high and 2% for 50 bond lengths, and 1% high and 13% for 53 coordination numbers. No formation energy or thermal conductivity was compared.", "properties": {"density": {"bar": "met", "least_change_taken_as_resolved": "12%"}, "Young's modulus": {"bar": "missed, with an error in a change of 21% (23% among films), against a bar of 11% and 64% for predicting no change", "least_change_taken_as_resolved": "26%"}, "refractive index": {"bar": "missed, with an error in a change of 4.1% among films, against a bar of 3.5% and 19% for predicting no change", "least_change_taken_as_resolved": "7%"}, "dielectric constant κ": {"bar": "missed, with an error in a change of 37% (45% among films), against a bar of 15% and 90% for predicting no change", "least_change_taken_as_resolved": "57%"}, "Tauc gap": {"bar": "missed, with an error in a change of 23%, against a bar of 9% and 39% for predicting no change", "least_change_taken_as_resolved": "26%"}, "mean bond length": {"bar": "missed, with an error in a change of 2.7% among films, against a bar of 2% and 22% for predicting no change", "least_change_taken_as_resolved": "4%"}, "mean coordination number": {"bar": "missed, with an error in a change of 13% (15% among films), against a bar of 10% and 69% for predicting no change", "least_change_taken_as_resolved": "17%"}}}, "atoms_in_the_cell": {"Al": 20, "B": 20, "O": 60}, "density_g_per_cm3": 2.593, "youngs_modulus_gpa": 98.267, "mean_coordination": 3.975, "mean_bond_length_angstrom": 1.65, "formation_energy_ev_per_atom": -2.851, "static_dielectric_constant": 6.375, "refractive_index": 1.588, "tauc_gap_ev": 6.896, "bulk_modulus_gpa": 76.765, "shear_modulus_gpa": 38.187, "electronic_dielectric_constant": 2.489, "hse06_gap_between_levels_at_gamma_ev": 6.272, "failures": [], "structure_from_the_learned_potential": {"cubic_cell_side_angstrom": 10.34, "positions_angstrom": {"Al": [[2.314, 3.288, 7.302], [10.078, 9.739, 6.842], [7.469, 9.126, 3.025], [5.686, 6.668, 2.213], [7.674, 4.854, 5.972], [9.737, 6.717, 2.62], [1.653, 9.364, 1.15], [2.828, 9.4, 6.121], [7.23, 5.028, 8.733], [2.403, 6.335, 2.298], [7.866, 2.806, 4.115], [6.347, 7.745, 5.336], [1.002, 7.175, 5.153], [3.514, 7.926, 10.068], [5.417, 9.776, 7.937], [7.066, 3.962, 0.984], [4.556, 2.84, 9.217], [7.805, 0.776, 1.103], [10.337, 4.929, 7.641], [6.006, 8.846, 0.103]], "B": [[9.498, 5.486, 10.305], [9.959, 0.218, 9.923], [9.75, 9.634, 2.222], [9.858, 2.404, 6.298], [4.349, 4.338, 2.747], [1.163, 9.315, 8.683], [5.412, 3.892, 7.016], [3.58, 6.566, 5.382], [3.821, 1.064, 1.415], [1.131, 9.638, 4.188], [1.609, 2.066, 9.702], [8.962, 7.201, 6.329], [6.908, 7.933, 8.239], [6.084, 1.633, 7.153], [3.026, 4.031, 4.797], [7.802, 4.909, 3.158], [2.685, 5.501, 8.832], [6.977, 0.363, 5.256], [5.343, 2.246, 1.608], [2.046, 4.179, 0.505]], "O": [[7.236, 6.786, 8.819], [6.033, 3.963, 9.661], [3.191, 6.724, 8.85], [6.959, 5.49, 2.069], [8.856, 5.676, 3.622], [10.238, 9.648, 0.824], [7.821, 6.666, 5.77], [2.618, 2.254, 8.74], [6.148, 8.191, 7.107], [7.028, 1.34, 4.355], [8.93, 8.421, 6.822], [5.261, 3.668, 1.984], [4.563, 9.268, 9.493], [1.832, 4.878, 1.618], [0.033, 5.461, 9.285], [2.275, 10.128, 4.63], [1.501, 9.391, 7.337], [3.621, 3.649, 3.627], [9.078, 8.374, 2.648], [6.736, 0.535, 6.625], [6.066, 2.796, 6.464], [0.389, 3.196, 7.083], [1.058, 6.779, 3.424], [10.119, 9.572, 8.77], [1.41, 2.986, 0.354], [2.601, 3.091, 5.613], [2.796, 0.29, 1.275], [6.35, 7.746, 3.411], [2.605, 7.809, 1.373], [2.855, 5.412, 5.078], [10.188, 6.413, 6.302], [0.327, 8.877, 5.065], [1.939, 8.919, 9.695], [6.685, 2.114, 1.127], [6.965, 9.131, 8.986], [2.66, 7.599, 5.686], [4.259, 9.989, 6.689], [8.549, 4.701, 7.504], [7.155, 9.412, 4.824], [4.172, 5.738, 2.603], [8.771, 0.883, 10.047], [8.169, 3.575, 2.535], [2.988, 4.612, 9.895], [7.016, 4.399, 4.383], [6.161, 5.009, 7.048], [9.766, 6.284, 0.999], [0.766, 9.711, 2.855], [5.186, 7.43, 0.721], [8.321, 4.697, 10.213], [0.825, 1.002, 9.633], [6.779, 9.663, 1.418], [5.489, 1.403, 8.355], [4.757, 1.224, 2.405], [9.856, 1.049, 6.352], [4.221, 3.721, 7.637], [4.302, 2.056, 0.472], [4.866, 6.758, 5.267], [8.758, 0.284, 2.551], [8.986, 3.099, 5.457], [1.928, 4.993, 7.76]]}}, "structure_relaxed_by_dft": {"cubic_cell_side_angstrom": 10.319, "positions_angstrom": {"Al": [[2.299, 3.266, 7.268], [10.055, 9.705, 6.819], [7.446, 9.118, 3.037], [5.676, 6.664, 2.211], [7.674, 4.814, 5.957], [9.715, 6.709, 2.614], [1.65, 9.349, 1.158], [2.835, 9.371, 6.117], [7.216, 5.03, 8.716], [2.404, 6.34, 2.291], [7.832, 2.791, 4.093], [6.338, 7.713, 5.336], [1.0, 7.145, 5.141], [3.514, 7.924, 10.051], [5.43, 9.772, 7.922], [7.046, 3.96, 0.972], [4.499, 2.886, 9.207], [7.788, 0.788, 1.11], [0.007, 4.919, 7.627], [6.004, 8.835, 0.106]], "B": [[9.485, 5.478, 10.285], [9.927, 0.209, 9.897], [9.727, 9.62, 2.226], [9.822, 2.392, 6.287], [4.334, 4.339, 2.737], [1.159, 9.293, 8.667], [5.399, 3.905, 6.996], [3.576, 6.538, 5.377], [3.795, 1.08, 1.422], [1.126, 9.629, 4.192], [1.601, 2.05, 9.671], [8.94, 7.168, 6.321], [6.933, 7.929, 8.226], [6.072, 1.649, 7.153], [2.996, 4.003, 4.772], [7.789, 4.894, 3.145], [2.711, 5.473, 8.802], [6.961, 0.357, 5.266], [5.323, 2.252, 1.595], [2.063, 4.161, 0.489]], "O": [[7.263, 6.783, 8.811], [6.004, 3.985, 9.64], [3.203, 6.7, 8.85], [6.951, 5.489, 2.059], [8.862, 5.639, 3.613], [10.212, 9.626, 0.826], [7.809, 6.632, 5.746], [2.61, 2.238, 8.703], [6.157, 8.177, 7.098], [6.995, 1.331, 4.357], [8.914, 8.382, 6.83], [5.25, 3.676, 1.973], [4.564, 9.262, 9.472], [1.851, 4.899, 1.573], [0.059, 5.43, 9.276], [2.263, 10.129, 4.648], [1.504, 9.38, 7.323], [3.595, 3.635, 3.6], [9.052, 8.36, 2.661], [6.731, 0.54, 6.64], [6.061, 2.805, 6.447], [0.382, 3.184, 7.062], [1.057, 6.766, 3.411], [10.089, 9.537, 8.747], [1.416, 2.971, 0.348], [2.565, 3.057, 5.579], [2.768, 0.313, 1.27], [6.336, 7.732, 3.414], [2.618, 7.816, 1.385], [2.841, 5.385, 5.074], [10.178, 6.382, 6.289], [0.323, 8.851, 5.066], [1.938, 8.899, 9.681], [6.661, 2.113, 1.104], [6.97, 9.132, 8.977], [2.655, 7.581, 5.669], [4.279, 9.949, 6.663], [8.541, 4.693, 7.497], [7.142, 9.385, 4.836], [4.161, 5.741, 2.607], [8.745, 0.888, 10.029], [8.146, 3.551, 2.52], [3.038, 4.549, 9.85], [6.987, 4.382, 4.369], [6.162, 5.01, 7.042], [9.731, 6.297, 0.991], [0.766, 9.695, 2.858], [5.181, 7.416, 0.714], [8.307, 4.684, 10.192], [0.816, 0.987, 9.597], [6.764, 9.654, 1.429], [5.461, 1.429, 8.347], [4.738, 1.233, 2.409], [9.825, 1.036, 6.329], [4.198, 3.732, 7.594], [4.277, 2.075, 0.473], [4.864, 6.726, 5.273], [8.739, 0.299, 2.56], [8.937, 3.095, 5.454], [1.932, 4.973, 7.743]]}}, "run_times": ["melt and quench on the learned potential PET-MAD-S 1.6 (with VASP's single points, to correct its pressure), 6 runs (100 atoms): 4,226 to 9,264 s each on 4 vCPUs (AMD EPYC, Intel Xeon).", "r²SCAN+rVV10 relaxation in VASP, 6 runs (100 atoms): 205 to 340 s each on 16 vCPUs (AMD EPYC, Intel Xeon).", "r²SCAN response to a field in VASP, 4 runs (100 atoms): 858 to 3,098 s each on 16 vCPUs (AMD EPYC).", "r²SCAN+rVV10 force constants in VASP, 4 runs (100 atoms): 497 to 556 s each on 16 vCPUs (AMD EPYC, Intel Xeon).", "r²SCAN+rVV10 elastic constants in VASP, 6 runs (100 atoms): 532 to 1,058 s each on 16 vCPUs (AMD EPYC, Intel Xeon).", "HSE06 levels in VASP, 4 runs (100 atoms): 98 to 154 s each on 16 vCPUs (AMD EPYC).", "r²SCAN optical spectrum in VASP, 4 runs (100 atoms): 373 to 1,036 s each on 16 vCPUs (AMD EPYC).", "r²SCAN response to a field in VASP (again, by damped steps, as the Born charges had missed their sum rule) (100 atoms): 1,241 s on 16 vCPUs (AMD EPYC)."]}